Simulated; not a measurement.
{"reaction": "Li(EtCp) → Li + EtCp", "what": "Loss of EtCp from (ethylcyclopentadienyl)lithium as a radical, in the gas", "ligands": {"EtCp": "ethylcyclopentadienyl"}, "about": "Each species is calculated as one uncharged molecule in vacuum, in its lowest form found, whatever its form in a real solid, liquid or vapour. Molecules are chosen to fill series, and some have never been made.", "series": ["Loss of EtCp from M(EtCp) as a radical, in the gas", "Loss of X from LiX as a radical, in the gas"], "method": {"program": "The DFT code, in Gaussian basis sets, with all electrons and scalar relativity (X2C).", "structures": "Shapes, conformers and spins were searched with the learned potential OrbMol-v2. The lowest few of each spin were then relaxed in PBE0-D3(BJ), which also gave the harmonic vibrations. That used x2c-TZVPPall on C and H, and the energies' basis on other atoms.", "energies": "Single points on those structures, each with a search for lower electronic states, in x2c-TZVPPall (quadruple zeta from K on) with added diffuse functions, and with no counterpoise correction. Open shells are unrestricted, and so is a singlet where that lowers it. Each species has the spin that is lowest in ωB97M-V, which is the main method. ωB97M(2) is a double hybrid.", "CCSD(T)": "On restricted Hartree–Fock orbitals, in x2c-TZVPPall, plus MP2's change on going to x2c-QZVPPall with added diffuse functions. Hf to Hg instead have cc-pwCVTZ-PP and cc-pwCVQZ-PP, with core potentials. The valence is correlated, with any shells just under it, and the rest is frozen. It isn't extrapolated to a complete basis.", "thermal_terms": "An ideal gas at 1 bar, of rigid rotors with PBE0-D3(BJ)'s unscaled harmonic vibrations. The entropy of modes under about 100 cm⁻¹ is damped by Grimme's formula. Only one conformer counts, so entropies and free energies of floppy molecules are rough. All the methods share these terms, and the spin–orbit shift.", "charges_and_bond_orders": "Intrinsic charges and spin populations come from the DFT code's own form of intrinsic atomic orbitals, and bond orders are Wiberg–Mayer indices in similar orbitals.", "spin_orbit_coupling": "Only degenerate radicals' first-order lowering is counted, from their PBE0 orbitals, or for a free atom from the DFT code's built-in PBE atom."}, "check_against_measurements": "This reaction counts as unchecked, as the check had too few cases like it. On 36 measured main-group bond enthalpies (nearly all to H, halogens or alkyls, and none of them to Ga or In), ωB97M-V is off by a mean of 10 kJ/mol (3.1%), and passes the marks that were set beforehand.", "check_of_the_search": "Of 139 random reactions that were searched again, with 2.5 times the effort and other random starts, 0 of 263 species and 2 of 32 saddles came out over 4 kJ/mol lower. The largest fall in a barrier was 41 kJ/mol (13%). The reaction enthalpies moved by a mean of 0.1 kJ/mol (0.04%). That leaves out 1 whose repeat hadn't ended.", "products_less_reactants": {"enthalpy_at_298_K_kJ_per_mol": {"ωB97M-V": 348.8, "PBE0-D3(BJ)": 331.0, "r²SCAN-D4": 324.6, "ωB97M(2)": 345.7, "CCSD(T)": 347.2}, "agreement": "The 5 values agree on its sign. They span 24 kJ/mol, or 7% of ωB97M-V's.", "its_parts_kJ_per_mol": {"ωB97M-V electronic energy": 357.3, "spin–orbit shift": 0.0, "PBE0-D3(BJ) zero-point energy": -13.5, "heating to 298 K": 5.0}, "PBE0-D3(BJ)_entropy_at_298_K_J_per_mol_K": 136, "ωB97M-V_Gibbs_energy_at_1_bar_kJ_per_mol": {"298 K": 308, "500 K": 280, "700 K": 252}, "D3(BJ)_dispersion's_part_of_PBE0's_value_kJ_per_mol": 3.0}, "the_broken_bond_in_PBE0-D3(BJ)": {"ligand": "EtCp", "binds": "by 5 of its 5 possible donor atoms", "distances_Å": {"Li–C": [2.077, 2.077, 2.082, 2.082, 2.097]}, "sum_of_those_bonds'_orders": 0.24, "ligand's_intrinsic_charge_e": -0.93, "ligand's_Bader_charge_e": -0.87, "electronic_energy_to_part_the_unrelaxed_fragments_kJ_per_mol": 359, "their_relaxation_afterwards_kJ_per_mol": {"the rest": 0, "the ligand": -20}}, "ceilings_on_the_rate": {"method": "A rough ceiling, as no path was searched: the equilibrium constant, times the rate at which the two products would rejoin if every collision of hard spheres 5 Å across did so, and at most kT/h. A barrier to rejoining, a change of spin or the need to line up makes the real rate lower, perhaps by powers of ten. It's the forward rate alone, in the high-pressure limit, so a small molecule at a reactor's pressure can be far slower, and a surface far faster. The rates aren't checked against measurements, and an error of 10 kJ/mol changes one 8-fold at 300 °C. The methods share their entropies, whose error can be tenfold too, and isn't in the spread.", "200 °C": {"log10_of_the_rate_per_s": {"ωB97M-V": -21.2, "PBE0-D3(BJ)": -19.2, "r²SCAN-D4": -18.5, "ωB97M(2)": -20.8, "CCSD(T)": -21.0}, "spread_across_methods_in_powers_of_ten": 2.7, "in_ωB97M-V": {"set_by": "the products' parting", "ΔH_kJ_per_mol": 350, "log10_of_the_prefactor_of_exp(−ΔH/RT)_per_s": 17.5}}, "300 °C": {"log10_of_the_rate_per_s": {"ωB97M-V": -14.5, "PBE0-D3(BJ)": -12.8, "r²SCAN-D4": -12.3, "ωB97M(2)": -14.2, "CCSD(T)": -14.3}, "spread_across_methods_in_powers_of_ten": 2.2, "in_ωB97M-V": {"set_by": "the products' parting", "ΔH_kJ_per_mol": 350, "log10_of_the_prefactor_of_exp(−ΔH/RT)_per_s": 17.5}}, "400 °C": {"log10_of_the_rate_per_s": {"ωB97M-V": -9.7, "PBE0-D3(BJ)": -8.4, "r²SCAN-D4": -7.9, "ωB97M(2)": -9.5, "CCSD(T)": -9.6}, "spread_across_methods_in_powers_of_ten": 1.9, "in_ωB97M-V": {"set_by": "the products' parting", "ΔH_kJ_per_mol": 351, "log10_of_the_prefactor_of_exp(−ΔH/RT)_per_s": 17.5}}}, "species": [{"species": "Li(EtCp)", "name": "(ethylcyclopentadienyl)lithium", "formula": "C7H9Li", "spin": "singlet", "starts_relaxed": {"by the learned potential": 32, "by DFT, until clearly higher": 2}, "in_PBE0-D3(BJ)": {"bonds_to_the_centre": [{"ligand": "EtCp", "count": 1, "binds": "by 5 of its 5 possible donor atoms", "distances_Å": {"Li–C": [2.077, 2.077, 2.082, 2.082, 2.097]}, "sum_of_those_bonds'_orders": 0.24, "ligand's_intrinsic_charge_e": -0.93}], "centre's_charge_e": {"intrinsic": 0.93, "Bader": 0.87}, "dipole_moment_D": 3.77, "highest_filled_level_eV": -5.77, "orbital_gap_eV": 5.01, "zero_point_energy_kJ_per_mol": 370.4, "entropy_at_298_K_J_per_mol_K": 348, "strongest_harmonic_infrared_bands_[cm⁻¹,km/mol]": [[584, 42], [780, 154], [844, 44], [3043, 39], [3118, 42]], "atoms_Å": "Li 0.000 0.000 0.000; C 0.749 -1.900 -0.405; C -0.096 -1.965 0.727; C -1.276 -2.869 0.902; C -0.888 -4.231 1.469; C 0.452 -1.104 1.706; C 1.627 -0.517 1.183; C 1.811 -1.010 -0.125; H 0.615 -2.461 -1.320; H -1.780 -3.013 -0.059; H -2.008 -2.400 1.566; H -0.408 -4.119 2.443; H -0.178 -4.735 0.810; H -1.760 -4.878 1.590; H 0.049 -0.946 2.697; H 2.276 0.175 1.700; H 2.626 -0.763 -0.789"}}, {"species": "Li", "name": "lithium atom", "formula": "Li", "spin": "doublet", "⟨S²⟩_in_ωB97M-V": 0.75, "in_PBE0-D3(BJ)": {"centre's_intrinsic_spin_population": 1.0, "dipole_moment_D": 0.0, "highest_filled_level_eV": -3.81, "orbital_gap_eV": 3.04, "zero_point_energy_kJ_per_mol": 0.0, "entropy_at_298_K_J_per_mol_K": 139, "atoms_Å": "Li 0.000 0.000 0.000"}}, {"species": "EtCp", "name": "ethylcyclopentadienyl radical", "formula": "C7H9", "smiles": "CCC1=CC=C[CH]1", "spin": "doublet", "⟨S²⟩_in_ωB97M-V": 0.765}], "run_times": ["search over shapes, conformers and spins, with the learned potential OrbMol-v2, 2 runs (16 to 17 atoms): 31 to 78 s each on 4 vCPUs (AMD EPYC).", "PBE0-D3(BJ) relaxations and vibrations, in the DFT code, 2 runs (16 to 17 atoms): 40 to 131 s each on 8 vCPUs (AMD EPYC).", "single points in four functionals, with PBE0's charges and bond orders, in the DFT code, 2 runs (16 to 17 atoms): 56 to 93 s each on 8 vCPUs (AMD EPYC).", "PBE0-D3(BJ) relaxations and vibrations, in the DFT code (1 atoms): 8 s on 4 vCPUs (AMD EPYC).", "single points in four functionals, with PBE0's charges and bond orders, in the DFT code (1 atoms): 13 s on 4 vCPUs (AMD EPYC).", "CCSD(T) in a triple-zeta basis, and MP2 in a quadruple-zeta one, in the DFT code, 2 runs (16 to 17 atoms): 169 to 399 s each on 16 vCPUs (AMD EPYC).", "CCSD(T) in a triple-zeta basis, and MP2 in a quadruple-zeta one, in the DFT code (1 atoms): 5 s on 4 vCPUs (AMD EPYC).", "PBE0-D3(BJ) single points of the two unrelaxed fragments, in the DFT code (16 atoms): 14 s on 4 vCPUs (AMD EPYC)."]}